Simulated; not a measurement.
{"formula": "Ag5Br6", "space_group": "C2/m", "property": "plasma frequency and Fermi velocity", "method": {"name": "r²SCAN+rVV10", "program": "The DFT code and BoltzTraP2 26.3.1", "known_error": "In our tests on 28 metals, its plasma frequencies missed the measured ones by 13% in the median and were mostly too high, most of all in the magnets Fe and FeSn, at 1.7 and 2.6 times the measured."}, "notes": ["BoltzTraP2 interpolated the bands from 582 irreducible k-points. The sums over the Fermi surface are at 300 K, without spin–orbit coupling. The plasma frequency is Drude's, unscreened. All electrons are taken to have one mean free path λ, which isn't calculated. Correlations that make electrons heavier are left out."], "caution": "The crystal's structure or ground state is in some doubt; see the notes after the results.", "structure": {"cell": {"a": 7.075, "b": 11.697, "c": 7.077, "beta": 112.75}, "sites": [["Ag", "2a", 0, 0, 0], ["Ag", "4g", 0, 0.3316, 0], ["Ag", "4h", 0, 0.1689, 0.5], ["Br", "4i", 0.2465, 0, 0.7487], ["Br", "8j", 0.2521, 0.1648, 0.2519]], "relaxed_in": "r²SCAN+rVV10", "starting_structure": "a calculated one from the Alexandria database"}, "values": {"plasma_frequency_eV": 1.84, "rms_fermi_velocity_1e5_m_per_s": 3.0, "resistivity_times_mean_free_path_1e-16_ohm_m2": 48.4, "lowest_plasma_frequency_eV": 0.61, "highest_plasma_frequency_eV": 2.92, "resistivity_times_mean_free_path_along_best_axis_1e-16_ohm_m2": 20.4, "resistivity_times_mean_free_path_along_worst_axis_1e-16_ohm_m2": 266}, "ground_state": {"method": "r²SCAN+rVV10", "program": "dft", "energy_above_hull_meV_per_atom": 0, "magnetic_order": "none"}, "notes_on_the_results": {"notes": ["The plasma frequency is 2.92 eV along [101], 1.11 along b and 0.61 along [10−1], with a root mean square of 1.84. On their own k-mesh, these sums have 0.35 states per eV and atom at the Fermi level.", "The resistivity times λ is 20.4 × 10⁻¹⁶ Ω m² along [101], 109 along b and 266 along [10−1], with a harmonic mean of 48.4.", "The remaining notes are on the crystal's structure and ground state.", "By the formula's charges, there are holes on its Ag or its anions, which r²SCAN+rVV10 may spread too far. So the real crystal may have moments or a gap, as most other salts with such holes do in our calculations."]}, "run_times": {"this_property": ["r²SCAN+rVV10 single point with band energies, 5 runs (11 atoms, 180 k-points): from 18 s (bands at 320 k-points) to 32 s (bands at 582 k-points) on 16 vCPUs (Intel Xeon), summing to 2.0 min.", "BoltzTraP2, band interpolation and Boltzmann transport, 3 runs (11 atoms, 5 bands): from 3 s (222 irreducible k-points) to 5 s (84 irreducible k-points) on 4 vCPUs (AMD EPYC), summing to 11 s.", "Together these used 34 vCPU-minutes."]}}